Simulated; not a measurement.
{"formula": "InAl7N8", "space_group": "Cm", "property": "a dopant's or impurity's charge states, levels and formation energy", "of": {"defect": "Fe on Al's site", "site": ["Al", "2a", 0.0872, 0, 0.6678]}, "series": ["Guests on Al's site in InAl7N8 (Cm)", "Fe on Al's site in different crystals"], "results": {"r²SCAN": {"method": {"name": "r²SCAN supercell at one k-point, searched from several starting structures in PBEsol, corrected for its size, and set against HSE06's band edges, with the energies of the states that are stable or nearly so from a larger supercell of 128 atoms", "program": "VASP 6.6.1 for the supercells and the alignment of the band edges, and our DFT code for the host's permittivities, gap in HSE06 and competing phases, with our own scripts for the search, the relaxations and the size correction", "known_error": "As it's run here, against 45 measured levels of 3d metals on a site (19 in Si or Ge), this method was 0.21 eV off on average, or 17% of the gap (101% at worst), and mostly too high, where guessing mid-gap is 24% off. Any that it didn't find in the gap (8) count as at its edge. That missed our pass mark, since it often mistook the change from one guest to another. As it's run here, 30 levels of 3d metals were 0.19 eV from measured ones on average, or 22% of their mean depth, and mostly too high. Any that it didn't find in the gap (1) count as at its edge. The tests of the method as it's run here weren't blind: the calculation, and our rules for which values count, were refined after results on those cases had been seen, though nothing was fitted to them. With earlier builds and no larger supercell, a blind test passed our mark on 28 levels of Ti to Cu, nearly all in tetrahedral semiconductors, whose depths were 0.18 eV from measured ones on average (21% of the mean depth), though both in gaps of over 3.5 eV were 0.8 eV too high. Formation energies were checked only for 8 interstitial 3d metals in Si, and were 0.43 eV (16%) from measured ones on average, and mostly too low.", "formation_energies": "They are VASP's, all lowered by 0.09 eV, which is our DFT code's difference from it on single points at a charge of 0, each with its own elements. That is because VASP's PAW files here are lighter."}, "values": {"host_band_gap_in_HSE06_eV": 4.53, "stable_charges": [2, 1, 0, -1], "transition_levels": [{"charges": "+2/+1", "above_valence_band_eV": 0.1, "below_conduction_band_eV": 4.43}, {"charges": "+1/0", "above_valence_band_eV": 0.84, "below_conduction_band_eV": 3.69}, {"charges": "0/-1", "above_valence_band_eV": 3.34, "below_conduction_band_eV": 1.19}], "formation_energy_with_fermi_level_at_valence_band_top_eV": {"+3": -0.26, "+2": -0.46, "+1": -0.36, "0": 0.48, "-1": 3.82, "-2": 9.07}, "formation_energy_with_fermi_level_in_mid_gap_eV": 0.48, "growth_for_these_energies": {"chemical_potentials_from_elements_at_0_K_eV": {"Fe": -0.11, "Al": -3.06}, "in_equilibrium_with": ["the phases into which the crystal would decompose, in its place", "elemental In", "solid InN from the Materials Project", "solid FeN from the Materials Project", "solid AlN from the Materials Project"]}, "unpaired_electrons": {"+2": 3, "+1": 4, "0": 5, "-1": 4}, "capture_of_a_carrier": {"charge_before": -1, "captures": "hole", "zero_phonon_line_eV": 3.34, "relaxation_energy_eV": 0.59, "mean_phonon_energy_meV": 79, "huang_rhys_factor": 7.5, "classical_barrier_to_nonradiative_capture_eV": 3.17, "emission_peak_if_radiative_eV": 2.75, "emission_width_at_300_K_eV": 0.54}}, "bader_charges": {"method": "Bader's partition of r²SCAN's density in our DFT code, on VASP's structures and spins, in units of e. They are usually much smaller than formal charges.", "by_the_cell's_charge": {"+2": {"guest": 1.56, "atom_that_it_replaces": 2.49, "nearest_neighbours": [{"element": "N", "count": 4, "mean_charge": -1.89, "in_the_perfect_crystal": -2.44}]}, "+1": {"guest": 1.54, "atom_that_it_replaces": 2.49, "nearest_neighbours": [{"element": "N", "count": 4, "mean_charge": -2.05, "in_the_perfect_crystal": -2.44}]}, "0": {"guest": 1.52, "atom_that_it_replaces": 2.49, "nearest_neighbours": [{"element": "N", "count": 4, "mean_charge": -2.2, "in_the_perfect_crystal": -2.44}]}, "−1": {"guest": 1.17, "atom_that_it_replaces": 2.49, "nearest_neighbours": [{"element": "N", "count": 4, "mean_charge": -2.29, "in_the_perfect_crystal": -2.44}]}}}, "second_code": {"method": "Our DFT code repeated the stable states in r²SCAN as single points on VASP's structures and spins, with its own PAW files and its own energies of the elements. It then searched each for a lower electronic state, with the spin free and the atoms held. The structures, the band edges, any change in a larger supercell and any hydrogen-like estimate are taken from the first calculation, so those aren't checked.", "levels_above_valence_band": {"(+2/+1)": {"VASP_eV": 0.1, "dft_eV": 0.15, "difference_as_percent_of_the_gap": 1.2}, "(+1/0)": {"VASP_eV": 0.84, "dft_eV": 0.88, "difference_as_percent_of_the_gap": 0.9}, "(0/−1)": {"VASP_eV": 3.34, "dft_eV": 3.37, "difference_as_percent_of_the_gap": 0.6}}, "formation_energy_from_the_elements_in_mid_gap": {"VASP_eV": 3.52, "dft_eV": 3.43, "difference_as_percent": -2.6}, "search_by_charge": {"+2": "It found no state more than 0.05 eV lower.", "+1": "It found no state more than 0.05 eV lower.", "0": "It found no state more than 0.05 eV lower.", "−1": "It found no state more than 0.05 eV lower."}}}, "HSE06": {"method": {"name": "HSE06 supercell at one k-point, with the atoms relaxed from where r²SCAN left them after a search in PBEsol, and also from where the other hybrid did, and corrected for its size, with r²SCAN's changes of energy in a larger supercell of 128 atoms", "program": "Our DFT code, after the semilocal runs in VASP 6.6.1, with our own scripts for the search, the relaxations and the size correction", "known_error": "As it's run here, against 45 measured levels of 3d metals on a site (19 in Si or Ge), this method was 0.18 eV off on average, or 16% of the gap (101% at worst), where guessing mid-gap is 24% off. Any that it didn't find in the gap (7) count as at its edge. That missed our pass mark, since it often mistook the change from one guest to another. As it's run here, 30 levels of 3d metals were 0.18 eV from measured ones on average, or 21% of their mean depth. Any that it didn't find in the gap (5) count as at its edge. The tests of the method as it's run here weren't blind: the calculation, and our rules for which values count, were refined after results on those cases had been seen, though nothing was fitted to them."}, "values": {"host_band_gap_eV": 4.54, "stable_charges": [1, 0, -1], "transition_levels": [{"charges": "+1/0", "above_valence_band_eV": 0.31, "below_conduction_band_eV": 4.23}, {"charges": "0/-1", "above_valence_band_eV": 2.97, "below_conduction_band_eV": 1.57}], "capture_of_a_carrier": {"charge_before": -1, "captures": "hole", "zero_phonon_line_eV": 2.97, "relaxation_energy_eV": 0.69, "mean_phonon_energy_meV": 82, "huang_rhys_factor": 8.4, "classical_barrier_to_nonradiative_capture_eV": 1.89, "emission_peak_if_radiative_eV": 2.28, "emission_width_at_300_K_eV": 0.58}}}, "DD-RSH-CAM": {"method": {"name": "DD-RSH-CAM supercell at one k-point, with the atoms relaxed from where r²SCAN left them after a search in PBEsol, and corrected for its size, with r²SCAN's changes of energy in a larger supercell of 128 atoms", "program": "Our DFT code, after the semilocal runs in VASP 6.6.1, with our own scripts for the search, the relaxations and the size correction", "known_error": "As it's run here, against 42 measured levels of 3d metals on a site (19 in Si or Ge), this method was 0.23 eV off on average, or 19% of the gap (89% at worst), where guessing mid-gap is 24% off. Any that it didn't find in the gap (7) count as at its edge. That missed our pass mark, since it often mistook the change from one guest to another. It gave no value for 3 more. As it's run here, 27 levels of 3d metals were 0.44 eV from measured ones on average, or 51% of their mean depth. We count that as a miss. Any that it didn't find in the gap (7) count as at its edge. It gave no value for 3 more, which may be the harder ones. The tests of the method as it's run here weren't blind: the calculation, and our rules for which values count, were refined after results on those cases had been seen, though nothing was fitted to them."}, "values": {"host_band_gap_eV": 5.22, "stable_charges": [1, 0, -1], "transition_levels": [{"charges": "+1/0", "above_valence_band_eV": 0.43, "below_conduction_band_eV": 4.78}, {"charges": "0/-1", "above_valence_band_eV": 3.74, "below_conduction_band_eV": 1.48}], "capture_of_a_carrier": {"charge_before": -1, "captures": "hole", "zero_phonon_line_eV": 3.74, "relaxation_energy_eV": 0.79, "mean_phonon_energy_meV": 81, "huang_rhys_factor": 9.8, "classical_barrier_to_nonradiative_capture_eV": 2.76, "emission_peak_if_radiative_eV": 2.95, "emission_width_at_300_K_eV": 0.62}}}}, "agreement": "The functionals r²SCAN, HSE06 and DD-RSH-CAM agree that this defect can turn positive (a donor level) or negative (an acceptor level), but not on its charges: in r²SCAN it is stable at a charge of +2, +1, 0 and −1; in HSE06 and DD-RSH-CAM at +1, 0 and −1. A level counts here however deep it is, and needn't dope the crystal. Of the levels that can be compared, (+1/0) differs most: r²SCAN, HSE06 and DD-RSH-CAM put it 19%, 7% and 8% of the way up their gaps, and differ by 12% of the gap. These results aren't independent: the hybrids start from r²SCAN's structures and spins, or from each other's, and try no other charge, and r²SCAN takes HSE06's band edges.", "formation_energy_from_the_elements_in_mid_gap": {"about": "The guest comes from its element at 0 K, and any atom that it replaces returns to its own, so no compound limits their chemical potentials. The Fermi level is in the middle of HSE06's gap, and each method has its own lowest charge there. The elements have r²SCAN's structures and magnetic orders in each method, but for weak moments and moves worth under 0.05 eV, and any change that r²SCAN found in a larger supercell is added in each. Unless it's noted otherwise, the r²SCAN and rev-vdW-DF2 values are VASP's, shifted by our DFT code's difference from it on single points in r²SCAN. The HSE06 value comes from the same code and supercells as its levels, with no dispersion forces. The rev-vdW-DF2 value comes from single points in VASP on r²SCAN's structures and spins, at each charge within 0.5 eV of the lowest in r²SCAN. HSE06's and rev-vdW-DF2's formation energies haven't been checked against measurements. HSE06's value rests on elemental Fe, and a hybrid is poorly suited to a magnetic metal.", "r²SCAN": {"program": "VASP, shifted towards our DFT code", "charge": 0, "energy_eV": 3.43}, "HSE06": {"program": "our DFT code", "charge": 0, "energy_eV": 2.87, "by_charge_with_fermi_level_at_valence_band_top_eV": {"+1": 2.56, "0": 2.87, "−1": 5.83}}, "rev-vdW-DF2": {"program": "VASP, shifted towards our DFT code", "charge": 0, "energy_eV": 3.86}, "agreement": {"on_the_sign": "they agree", "spread_eV": 0.99, "spread_as_percent_of_the_mean_size": 29}}, "explaining_quantities": {"about": "These are for the first supercell, and the charges that came out stable, except those whose energy is only an estimate. Each functional relaxes from the last one's structure, and stops once it's predicted to gain under 8 meV more (16 in r²SCAN, after its first step), so distances may be a few hundredths of an Å off its own minimum, or still the last one's. One k-point can split bonds that should be equal, by as much as 6% for a soft centre in a narrow gap, and so a splitting of that size doesn't show a real distortion. A guest's move off its site may be false too. Orbitals are Kohn–Sham ones at the supercell's one k-point, which misses the band edges, and count from that functional's own valence-band top with no correction for the cell's charge, so they aren't transition levels. The nearest atoms needn't all be bonded.", "host_band_edges_on_r²SCAN's_structure_with_the_mean_potentials_aligned": {"r²SCAN": {"valence_band_top_eV": 0.0, "conduction_band_bottom_eV": 3.81}, "HSE06": {"valence_band_top_eV": -0.63, "conduction_band_bottom_eV": 3.9}}, "host_static_permittivity_in_r²SCAN_principal_values": [8.3, 8.3, 9.5], "r²SCAN": {"moments_and_shares": "within VASP's atomic spheres", "nearest_atoms_of_the_replaced_atom_Å": {"N": [1.89, 1.92, 1.92, 1.92]}, "by_charge": {"+2": {"nearest_atoms_Å": {"N": [1.84, 1.87, 1.88, 1.88]}, "guest_off_its_site_Å": 0.02, "largest_move_of_a_host_atom_Å": 0.08, "the_cell's_moment_μB": 3, "moment_on_the_guest_μB": 2.77, "highest_filled_orbital": {"eV": -0.1, "percent_on_the_guest": 31}, "lowest_empty_orbital": {"eV": 0.35, "percent_on_the_guest": 42}}, "+1": {"nearest_atoms_Å": {"N": [1.89, 1.9, 1.96, 1.96]}, "guest_off_its_site_Å": 0.02, "largest_move_of_a_host_atom_Å": 0.06, "the_cell's_moment_μB": 4, "moment_on_the_guest_μB": 3.42, "highest_filled_orbital": {"eV": 0.1, "percent_on_the_guest": 31}, "lowest_empty_orbital": {"eV": 0.52, "percent_on_the_guest": 36}}, "0": {"nearest_atoms_Å": {"N": [1.96, 1.99, 1.99, 2.0]}, "guest_off_its_site_Å": 0.01, "largest_move_of_a_host_atom_Å": 0.08, "the_cell's_moment_μB": 5, "moment_on_the_guest_μB": 3.9, "highest_filled_orbital": {"eV": 0.38, "percent_on_the_guest": 29}, "lowest_empty_orbital": {"eV": 2.42, "percent_on_the_guest": 91}}, "-1": {"nearest_atoms_Å": {"N": [2.04, 2.07, 2.07, 2.07]}, "guest_off_its_site_Å": 0.03, "largest_move_of_a_host_atom_Å": 0.17, "the_cell's_moment_μB": 4, "moment_on_the_guest_μB": 3.44, "highest_filled_orbital": {"eV": 2.82, "percent_on_the_guest": 93}, "lowest_empty_orbital": {"eV": 3.81, "percent_on_the_guest": 93}}}}, "HSE06": {"moments_and_shares": "Hirshfeld's and Voronoi's, in our DFT code", "nearest_atoms_of_the_replaced_atom_Å": {"N": [1.89, 1.92, 1.92, 1.92]}, "by_charge": {"+1": {"nearest_atoms_Å": {"N": [1.89, 1.91, 1.95, 1.95]}, "guest_off_its_site_Å": 0.01, "largest_move_of_a_host_atom_Å": 0.07, "the_cell's_moment_μB": 4, "moment_on_the_guest_μB": 3.67, "highest_filled_orbital": {"eV": -0.11, "percent_on_the_guest": 5}, "lowest_empty_orbital": {"eV": 1.04, "percent_on_the_guest": 20}}, "0": {"nearest_atoms_Å": {"N": [1.95, 1.98, 1.98, 1.99]}, "guest_off_its_site_Å": 0.01, "largest_move_of_a_host_atom_Å": 0.07, "the_cell's_moment_μB": 5, "moment_on_the_guest_μB": 4.04, "highest_filled_orbital": {"eV": 0.15, "percent_on_the_guest": 10}, "lowest_empty_orbital": {"eV": 3.85, "percent_on_the_guest": 81}}, "-1": {"nearest_atoms_Å": {"N": [2.04, 2.07, 2.08, 2.08]}, "guest_off_its_site_Å": 0.02, "largest_move_of_a_host_atom_Å": 0.17, "the_cell's_moment_μB": 4, "moment_on_the_guest_μB": 3.53, "highest_filled_orbital": {"eV": 1.81, "percent_on_the_guest": 82}, "lowest_empty_orbital": {"eV": 5.52, "percent_on_the_guest": 1}}}}, "DD-RSH-CAM": {"moments_and_shares": "Hirshfeld's and Voronoi's, in our DFT code", "nearest_atoms_of_the_replaced_atom_Å": {"N": [1.89, 1.92, 1.92, 1.92]}, "by_charge": {"+1": {"nearest_atoms_Å": {"N": [1.94, 1.96, 1.96, 2.02]}, "guest_off_its_site_Å": 0.05, "largest_move_of_a_host_atom_Å": 0.08, "the_cell's_moment_μB": 4, "moment_on_the_guest_μB": 4.2, "highest_filled_orbital": {"eV": -0.2, "percent_on_the_guest": 0}, "lowest_empty_orbital": {"eV": 1.53, "percent_on_the_guest": 8}}, "0": {"nearest_atoms_Å": {"N": [1.96, 1.99, 1.99, 2.0]}, "guest_off_its_site_Å": 0.01, "largest_move_of_a_host_atom_Å": 0.07, "the_cell's_moment_μB": 5, "moment_on_the_guest_μB": 4.3, "highest_filled_orbital": {"eV": -0.01, "percent_on_the_guest": 3}, "lowest_empty_orbital": {"eV": 5.63, "percent_on_the_guest": 59}}, "-1": {"nearest_atoms_Å": {"N": [2.06, 2.1, 2.1, 2.1]}, "guest_off_its_site_Å": 0.02, "largest_move_of_a_host_atom_Å": 0.19, "the_cell's_moment_μB": 4, "moment_on_the_guest_μB": 3.68, "highest_filled_orbital": {"eV": 1.16, "percent_on_the_guest": 79}, "lowest_empty_orbital": {"eV": 6.29, "percent_on_the_guest": 2}}}}}, "structure": {"host": {"relaxed_in": "r²SCAN", "relaxed_by": "our DFT code", "cell": {"a": 10.17, "b": 6.315, "c": 7.464, "beta": 132.77}, "sites": [["In", "2a", 0, 0, 0], ["Al", "2a", 0.0872, 0, 0.6678], ["Al", "2a", 0.5008, 0, 0.0076], ["Al", "2a", 0.5767, 0, 0.6676], ["Al", "4b", 0.2497, 0.2528, 0.5039], ["Al", "4b", 0.3373, 0.2498, 0.1753], ["N", "2a", 0.2086, 0, 0.0022], ["N", "2a", 0.277, 0, 0.6695], ["N", "2a", 0.6919, 0, 0.0059], ["N", "2a", 0.7506, 0, 0.6437], ["N", "4b", 0.0273, 0.2674, 0.1858], ["N", "4b", 0.439, 0.2528, 0.5054]], "starting_structure": "an ordered model of a disordered alloy, made by putting other elements into a structure from the Materials Project or the Crystallography Open Database and relaxing it with the learned potential PET-OMat"}, "defect_in_r²SCAN": {"supercell_vectors_Å": [[-5.07, 6.315, 5.478], [5.07, 6.315, -5.478], [-5.1, 6.315, -5.481]], "the_16_nearest_atoms_from_the_guest_by_charge_Å": {"+2": [["N", -0.4, 0.0, 1.79], ["N", 1.86, 0.0, 0.03], ["N", -0.66, -1.5, -0.91], ["N", -0.66, 1.5, -0.91], ["Al", 2.49, 1.65, -0.94], ["Al", 2.49, -1.65, -0.94], ["In", -2.58, 0.0, 1.8], ["Al", 2.5, 0.0, 1.92], ["Al", -0.01, -1.56, -2.77], ["Al", -0.01, 1.56, -2.77], ["Al", -0.07, -3.19, 0.03], ["Al", -0.07, 3.19, 0.03], ["Al", -2.64, -1.55, -0.91], ["Al", -2.64, 1.55, -0.91], ["Al", 0.0, 1.63, 2.8], ["Al", 0.0, -1.63, 2.8]], "+1": [["N", -0.43, 0.0, 1.84], ["N", 1.9, 0.0, 0.02], ["N", -0.69, 1.59, -0.92], ["N", -0.69, -1.59, -0.92], ["Al", 2.47, 1.64, -0.93], ["Al", 2.47, -1.64, -0.93], ["In", -2.58, 0.0, 1.78], ["Al", 2.49, 0.0, 1.9], ["Al", -0.05, -1.58, -2.74], ["Al", -0.05, 1.58, -2.74], ["Al", -0.11, 3.18, -0.01], ["Al", -0.11, -3.18, -0.01], ["Al", -2.62, -1.56, -0.92], ["Al", -2.62, 1.56, -0.93], ["Al", -0.02, 1.62, 2.79], ["Al", -0.02, -1.62, 2.79]], "0": [["N", -0.47, 0.0, 1.9], ["N", -0.71, -1.62, -0.92], ["N", -0.71, 1.62, -0.92], ["N", 2.0, 0.0, 0.02], ["Al", 2.5, -1.6, -0.9], ["Al", 2.5, 1.61, -0.9], ["Al", 2.49, 0.0, 1.88], ["Al", -0.04, -1.59, -2.71], ["Al", -0.04, 1.59, -2.71], ["In", -2.57, 0.0, 1.82], ["Al", -0.1, 3.17, 0.01], ["Al", -0.1, -3.17, 0.01], ["Al", -2.61, 1.57, -0.9], ["Al", -2.61, -1.57, -0.9], ["Al", -0.02, 1.59, 2.8], ["Al", -0.02, -1.59, 2.8]], "-1": [["N", -0.48, 0.0, 1.98], ["N", 2.07, 0.0, 0.06], ["N", -0.77, -1.68, -0.95], ["N", -0.77, 1.68, -0.95], ["Al", 2.47, -1.59, -0.86], ["Al", 2.47, 1.59, -0.86], ["Al", -0.07, -1.6, -2.68], ["Al", -0.07, 1.6, -2.68], ["Al", 2.48, 0.0, 1.9], ["In", -2.55, 0.0, 1.82], ["Al", -0.13, -3.15, 0.01], ["Al", -0.13, 3.16, 0.01], ["Al", -2.63, -1.57, -0.89], ["Al", -2.63, 1.57, -0.89], ["Al", -0.04, 1.58, 2.83], ["Al", -0.04, -1.58, 2.83]]}}}, "notes": {"on all the methods": ["Charges from +3 to −3 were calculated, in a supercell of 64 atoms whose images lie 9.8 Å apart. There, at one mean-value k-point, away from Γ, VASP relaxed 182 defect structures with PBEsol, and then, with r²SCAN, the best at each charge that the defect held. A relaxation stops, often at its first step in the second functional, once it is predicted to gain under 4 meV more in the first or 8 meV in the second (16 after its first step), and that gain is counted. One that runs out of steps may have up to 50 meV left. The size correction (after Kumagai and Oba) uses a static permittivity of 8.3 to 9.5 by axis. Of the structures in PBEsol, 20 began from random distortions on the reported site, at charges of +3, +2, +1, 0 and −1. Where PBEsol left other forms near the best there, the lowest few were relaxed in r²SCAN too. Last, two in PBEsol began from the best structure of a nearby charge. That stage found no clearly lower state that is counted. Each of three sites of Al had its own search through the charges. The numbers here are for the site Al1, on which the defect costs least in r²SCAN, to within 0.05 eV, at a charge of 0. Of the five sites that Al has, only three were calculated.", "The levels on the other sites are only for information, and are from r²SCAN's energies in the first supercell, counted from HSE06's valence-band top. On Al5 it costs 0.02 eV more in mid-gap, and has (+2/+1) at 0.21 eV; (+1/0) at 0.99 eV; (0/−1) at 3.41 eV. On Al4 it costs 0.09 eV more in mid-gap, and has (+2/+1) at 0.43 eV; (+1/0) at 1.06 eV; (0/−1) at 3.53 eV.", "Only the nearest neighbours are listed, so longer bonds may be left out.", "An element's sites are numbered in the order in which the structure lists them.", "Every value leaves out spin–orbit coupling, which in r²SCAN hardly changes the host's gap.", "The host was relaxed with its symmetry kept. On a coarser k-mesh that both codes took, VASP's gap with the supercell's PAW files differs from our DFT code's in HSE06 by −0.011 eV (−0.2%), and in DD-RSH-CAM by −0.041 eV (−0.8%). The conduction-band bottom is set by our DFT code's gap, so depths below it from VASP's cells would change by as much against VASP's own.", "DD-RSH-CAM's share of exact exchange comes from the electronic permittivity in r²SCAN, and wasn't made self-consistent. Fitted to the screening in the random-phase approximation on r²SCAN's bands, its inverse range is 1.43 Å⁻¹.", "The search can still miss a lower structure. In 91 settled defects of a random sample, twelve further random starting structures at each charge that they held lowered the least energy at some Fermi level by over 0.1 eV in 11, in r²SCAN's first supercell. The median of those falls was 0.4 eV (17% of the gap), and the largest 1.9 eV. Counting unstable charges too, 27 of 424 states fell by over 0.1 eV. This record's values include no such further random structures.", "To scale any error here, 0.1 eV is 2.2% of this crystal's gap in HSE06. The tests and other runs of ours that the methods' notes cite mostly used earlier builds of the programs."], "on r²SCAN": ["Aligned by the mean electrostatic potential, HSE06's valence-band top lies 0.63 eV below r²SCAN's, and its conduction-band bottom 0.09 eV above r²SCAN's, whose gap is 3.81 eV with the supercell's settings. Unless it is said below, a deep level stays put while those edges move, so its depth changes by that edge's shift.", "With r²SCAN, VASP also relaxed the states that are stable or nearly so in a larger supercell, of 128 atoms whose images lie 12.0 Å apart, and corrected them likewise. That changed their energies by +0.03 eV at +3, +0.11 eV at +2, +0.01 eV at +1, +0.01 eV at 0 and +0.02 eV at −1. The results include those changes, while the structures and the relaxation that follows a capture are the first cell's. Any other charge takes the change of the nearest one that was repeated. Counting from the valence-band top, the first cell alone gave (+2/+1) at 0.20 eV; (+1/0) at 0.84 eV; (0/−1) at 3.33 eV.", "At a charge of −1, with four unpaired electrons and 93% of the atoms' spin on one Fe, it has 4 N at 2.04 to 2.07 Å, where Al had 4 N at 1.89 to 1.92 Å. At a charge of 0, with five unpaired electrons and 86% of the atoms' spin on one Fe, it has 4 N at 1.96 to 2.00 Å, where Al had 4 N at 1.89 to 1.92 Å. At a charge of +1, with four unpaired electrons and 88% of the atoms' spin on one Fe, it has 4 N at 1.89 to 1.96 Å, where Al had 4 N at 1.89 to 1.92 Å. At a charge of +2, with three unpaired electrons and 90% of the atoms' spin on one Fe, it has 4 N at 1.84 to 1.88 Å, where Al had 4 N at 1.89 to 1.92 Å.", "By these energies the crystal can't form from N₂ at 1000 K and 1 bar (−1.03 eV for N), so, of the growths that its competing phases allow, the one that needs the least of that gas is taken, whether or not it is the best. These energies put the crystal 45 meV per atom above its competing phases of other formulas, so it is taken as level with them, which narrows the chemical potentials' range or fixes them.", "At a charge of −1 the defect can capture a hole from the valence-band top, which frees 3.34 eV. The atoms then move, by 0.9 amu^½ Å in mass-weighted distance, and give 0.59 eV to phonons, so the emission peaks at 2.75 eV. Of that relaxation, 0.23 eV is the correction for the cell's size, mostly for the ions' polarisation beyond it. The motion and its forces are only those within the cell. By the forces that set off that motion, the phonons' mean energy is 79 meV, and so the Huang–Rhys factor is 7.5. That makes the band 0.51 eV wide at half its height in the cold, and 0.54 eV at 300 K. The two states' parabolas cross 3.2 eV up, which is the classical barrier to capture without light. Any error in HSE06's gap passes into these energies. Stiff modes rule the phonons' mean energy, so the Huang–Rhys factor is a lower bound. This isn't the light of a transition within Fe's own d or f shells, which wasn't calculated. In our tests of an earlier version of this method in GaN, emission peaks were 0.15 to 0.9 eV too low, or 4 to 26% of its gap.", "Where Fe has a partly filled d or f shell, its levels are less sure, since r²SCAN misplaces such a shell. That near the valence-band top, and at so high a charge, (+2/+1) may not lie in the gap at all, given the error of the correction for the cell's size.", "With the Fermi level at the valence-band top, the formation energy is 15.03 eV at a charge of −3. By these runs that charge is never stable, and in a larger cell the defect may not keep it.", "With the Fermi level less than 0.36 eV above the valence-band top, or less than 0.71 eV below the conduction-band bottom, its energy is below zero, so it would form until it had pushed the Fermi level back.", "At a charge of +3, where it isn't stable, the last carriers may be the band's own, which only so small a cell holds near the defect. The size correction reaches 1.8 eV in the first supercell, so the energy at a charge of +3 is less sure. The level (+2/+1) lies inside r²SCAN's own valence band, and would leave the gap if it moved with that edge to HSE06's. HSE06 often makes so wide a gap too narrow, by a few tenths of an eV or, in the widest, by over 2 eV, so levels may lie further from one edge or both than is given, and one just inside the true gap may be missed. The edges' error also passes into the formation energies of charged states, and of those with a shallow or localised carrier.", "The chemical potentials rest on energies at 0 K in r²SCAN, by our DFT code, of the elements, the host and any competing phases, each relaxed within its symmetry and searched for lower magnetic states in small cells. Those phases were picked from lists of known and predicted crystals by earlier calculations and learned potentials' estimates, so one may have been missed. Unmeasured cells that seem to be only the host with a little of the guest weren't counted."], "on HSE06": ["Our DFT code then relaxed the perfect cell and nine of the defect's structures in HSE06, on the same lattice. The perfect cell's atoms moved by up to 0.01 Å, which gained 0.01 eV, and the defect's structures were given the same moves beforehand. The valence-band top and the gap of 4.54 eV are HSE06's by our DFT code for the crystal's own cell, whose atoms were relaxed likewise, but on a k-mesh and with its symmetry kept. That widened the gap by 0.01 eV.", "At each structure's end our DFT code searched for a lower electronic state, with the net spin free. The atoms were held in that search, so it can miss a state that is lower only once they have moved. For the states that count it found none more than 0.03 eV lower.", "At a charge of +3 the defect was also relaxed from the structure and spin that it has in DD-RSH-CAM, which gave no clearly lower state that it holds tightly.", "With r²SCAN, VASP also relaxed the states that are stable or nearly so in a larger supercell, of 128 atoms whose images lie 12.0 Å apart, and corrected them likewise. That changed their energies by +0.03 eV at +3, +0.11 eV at +2, +0.01 eV at +1, +0.01 eV at 0 and +0.02 eV at −1. HSE06 wasn't run in that cell, and its energies at those charges are given the same changes. Any other charge takes the change of the nearest one that was repeated.", "As the Fermi level rises through the gap, the defect's charge goes from +1 to 0, then −1. (+1/0) lies 0.31 eV above the valence-band top and 4.23 eV below the conduction-band bottom. (0/−1) lies 2.97 eV above the valence-band top and 1.57 eV below the conduction-band bottom.", "Counting from the valence-band top, the study from r²SCAN's energies, in HSE06's gap of 4.53 eV on r²SCAN's structure, has (+2/+1) at 0.10 eV; (+1/0) at 0.84 eV; (0/−1) at 3.34 eV.", "At a charge of −1, with four unpaired electrons and 88% of the atoms' spin on one Fe, it has 4 N at 2.04 to 2.08 Å, where Al had 4 N at 1.89 to 1.92 Å. At a charge of 0, with five unpaired electrons and 81% of the atoms' spin on one Fe, it has 4 N at 1.95 to 1.99 Å, where Al had 4 N at 1.89 to 1.92 Å. At a charge of +1, with four unpaired electrons and 84% of the atoms' spin on one Fe, it has 4 N at 1.89 to 1.95 Å, where Al had 4 N at 1.89 to 1.92 Å.", "The defect's own relaxation in HSE06 gained 0.02 eV at +3, 0.01 eV at +2, 0.01 eV at +1, 0.00 eV at 0, 0.00 eV at −1, 0.02 eV at −2 and 0.04 eV at −3.", "At a charge of −1 the defect can capture a hole from the valence-band top, which frees 2.97 eV. The atoms then move, by 0.9 amu^½ Å in mass-weighted distance, and give 0.69 eV to phonons, so the emission peaks at 2.28 eV. Of that relaxation, 0.24 eV is the correction for the cell's size, mostly for the ions' polarisation beyond it. The motion and its forces are only those within the cell. By the forces that set off that motion, the phonons' mean energy is 82 meV, and so the Huang–Rhys factor is 8.4. That makes the band 0.56 eV wide at half its height in the cold, and 0.58 eV at 300 K. The two states' parabolas cross 1.9 eV up, which is the classical barrier to capture without light. Any error in HSE06's gap passes into these energies. Stiff modes rule the phonons' mean energy, so the Huang–Rhys factor is a lower bound. This isn't the light of a transition within Fe's own d or f shells, which wasn't calculated. This hybrid's light, as it's calculated here, wasn't checked against measurement.", "Where Fe has a partly filled d or f shell, its levels are less sure, since its starting structures and spins come from semilocal functionals, and a hybrid too can misplace such a shell.", "HSE06 often makes so wide a gap too narrow, by a few tenths of an eV or, in the widest, by over 2 eV, so levels may lie further from one edge or both than is given, and one just inside the true gap may be missed."], "on DD-RSH-CAM": ["Our DFT code then relaxed the perfect cell and eight of the defect's structures in DD-RSH-CAM, on the same lattice. The perfect cell's atoms moved by up to 0.01 Å, which gained 0.01 eV, and the defect's structures were given the same moves beforehand. The valence-band top and the gap of 5.22 eV are DD-RSH-CAM's by our DFT code for the crystal's own cell, whose atoms were relaxed likewise, but on a k-mesh and with its symmetry kept. That widened the gap by 0.01 eV. DD-RSH-CAM's share of exact exchange falls from 100% at short range to 22% at long range, which is the inverse of the crystal's electronic permittivity, and is half way between at 0.3 Å.", "At each structure's end our DFT code searched for a lower electronic state, with the net spin free. The atoms were held in that search, so it can miss a state that is lower only once they have moved. At a charge of −3 the state that counts is that search's, with four unpaired electrons, and lies 0.36 eV below the state with two unpaired electrons from which the search began, which is part of its gain on relaxing.", "With r²SCAN, VASP also relaxed the states that are stable or nearly so in a larger supercell, of 128 atoms whose images lie 12.0 Å apart, and corrected them likewise. That changed their energies by +0.03 eV at +3, +0.11 eV at +2, +0.01 eV at +1, +0.01 eV at 0 and +0.02 eV at −1. DD-RSH-CAM wasn't run in that cell, and its energies at those charges are given the same changes. Any other charge takes the change of the nearest one that was repeated.", "As the Fermi level rises through the gap, the defect's charge goes from +1 to 0, then −1. (+1/0) lies 0.43 eV above the valence-band top and 4.78 eV below the conduction-band bottom. (0/−1) lies 3.74 eV above the valence-band top and 1.48 eV below the conduction-band bottom.", "Counting from the valence-band top, the study from r²SCAN's energies, in HSE06's gap of 4.5 eV, has (+2/+1) at 0.10 eV; (+1/0) at 0.84 eV; (0/−1) at 3.34 eV. That puts (+2/+1) 4.43 eV, (+1/0) 3.69 eV and (0/−1) 1.19 eV below HSE06's conduction-band bottom.", "At a charge of −1, with four unpaired electrons and 92% of the atoms' spin on one Fe, it has 4 N at 2.06 to 2.10 Å, where Al had 4 N at 1.89 to 1.92 Å. At a charge of 0, with five unpaired electrons and 86% of the atoms' spin on one Fe, it has 4 N at 1.96 to 2.00 Å, where Al had 4 N at 1.89 to 1.92 Å. At a charge of +1, with four unpaired electrons and 83% of the atoms' spin on one Fe, it has 4 N at 1.94 to 2.02 Å, where Al had 4 N at 1.89 to 1.92 Å.", "The defect's own relaxation in DD-RSH-CAM gained 1.25 eV at +3, 0.22 eV at +2, 0.10 eV at +1, 0.01 eV at 0, 0.03 eV at −1, 0.06 eV at −2 and 0.68 eV at −3.", "At a charge of −1 the defect can capture a hole from the valence-band top, which frees 3.74 eV. The atoms then move, by 1.0 amu^½ Å in mass-weighted distance, and give 0.79 eV to phonons, so the emission peaks at 2.95 eV. Of that relaxation, 0.24 eV is the correction for the cell's size, mostly for the ions' polarisation beyond it. The motion and its forces are only those within the cell. By the forces that set off that motion, the phonons' mean energy is 81 meV, and so the Huang–Rhys factor is 9.8. That makes the band 0.59 eV wide at half its height in the cold, and 0.62 eV at 300 K. The two states' parabolas cross 2.8 eV up, which is the classical barrier to capture without light. Any error in DD-RSH-CAM's gap passes into these energies. Stiff modes rule the phonons' mean energy, so the Huang–Rhys factor is a lower bound. This isn't the light of a transition within Fe's own d or f shells, which wasn't calculated. This hybrid's light, as it's calculated here, wasn't checked against measurement.", "Where Fe has a partly filled d or f shell, its levels are less sure, since its starting structures and spins come from semilocal functionals, and a hybrid too can misplace such a shell.", "The search can miss holes that are trapped on separate anions, and the hybrid was given a further start for them only where its notes say so, on one choice of atoms. So a state with several holes may lie lower than any here, by some tenths of an eV or more, which would move or add levels on the valence band's side."]}, "run_times": ["HSE06 single point, with a search for lower states, in our DFT code, 2 runs (64 atoms): 89 to 119 s each on 8 vCPUs (AMD EPYC).", "HSE06 relaxation, with a search for lower states, in our DFT code, 10 runs (64 atoms): 68 to 2,263 s each on 8 vCPUs (AMD EPYC, Intel Xeon).", "HSE06 band edges of the host in our DFT code (16 atoms): 20 s on 16 vCPUs (AMD EPYC).", "HSE06 relaxation of the host's own cell in our DFT code (16 atoms): 82 s on 8 vCPUs (Intel Xeon).", "HSE06 band edges of the host in our DFT code (16 atoms): 69 s on 8 vCPUs (Intel Xeon).", "DD-RSH-CAM single point, with a search for lower states, in our DFT code, 2 runs (64 atoms): 201 to 555 s each on 8 vCPUs (AMD EPYC, Intel Xeon).", "DD-RSH-CAM relaxation, with a search for lower states, in our DFT code, 9 runs (64 atoms): 85 to 4,778 s each on 8 vCPUs (AMD EPYC, Intel Xeon).", "DD-RSH-CAM band edges of the host in our DFT code (16 atoms): 29 s on 16 vCPUs (AMD EPYC).", "DD-RSH-CAM relaxation of the host's own cell in our DFT code (16 atoms): 123 s on 8 vCPUs (Intel Xeon).", "DD-RSH-CAM band edges of the host in our DFT code (16 atoms): 55 s on 8 vCPUs (Intel Xeon).", "HSE06 single point of a reference in our DFT code, 2 runs (1 atoms): 12 to 76 s each on 8 vCPUs (AMD EPYC).", "r²SCAN single point, with a search for lower states, in our DFT code, 5 runs (64 atoms): 17 to 174 s each on 8 vCPUs (AMD EPYC, Intel Xeon).", "r²SCAN single point of a reference in our DFT code, 2 runs (1 atoms): 3 to 4 s each on 8 vCPUs (AMD EPYC)."]}